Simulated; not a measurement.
{"series": "Loss of F from CrFₙ as a radical, in the gas", "what_changes": "the number of ligands, n", "about": "These values are gathered from the members' own records, and the series may have further members that aren't given here. A pair of members is compared in the methods that have both. The methods disagree on it if two put it in opposite orders, each by more than any stated margin, and it's otherwise too close to tell if one is within that margin. Signs are counted likewise. A percentage is null where the mean size is within the margin. Agreement between methods doesn't show that they're right.", "quantities": [{"quantity": "the reaction's enthalpy at 298 K, in kJ/mol", "methods_and_checks": ["Single points, in Gaussian bases, on PBE0-D3(BJ) structures, with shared vibrational and spin–orbit terms. CCSD(T) is in a triple-zeta basis, with MP2's correction to quadruple zeta. A member may never have been made. The check that follows covers only the members that are marked as within it. On 30 measured transition metals' bond enthalpies (nearly all to F, Cl or methyl, and none of them to Zr or Hf), ωB97M-V is off by a mean of 18 kJ/mol (4.8%), and passes the marks that were set beforehand."], "members": [{"member": "CrF4", "note": "It's within the check.", "ωB97M-V": 360.6, "PBE0-D3(BJ)": 357.8, "r²SCAN-D4": 424.8, "ωB97M(2)": 384.2, "CCSD(T)": 358.8}, {"member": "CrF3", "note": "It's within the check.", "ωB97M-V": 443.6, "PBE0-D3(BJ)": 442.4, "r²SCAN-D4": 470.1, "ωB97M(2)": 455.6, "CCSD(T)": 449.2}, {"member": "CrF2", "note": "It's within the check. CCSD(T) is unsure for CrF, whose T1 diagnostic is 0.062.", "ωB97M-V": 497.2, "PBE0-D3(BJ)": 482.7, "r²SCAN-D4": 496.3, "ωB97M(2)": 505.5, "CCSD(T)": 509.9}, {"member": "CrF", "note": "It's within the check. CCSD(T) is unsure for CrF, whose T1 diagnostic is 0.062.", "ωB97M-V": 482.7, "PBE0-D3(BJ)": 462.7, "r²SCAN-D4": 483.4, "ωB97M(2)": 487.2, "CCSD(T)": 485.6}], "agreement": {"margin": 4.0, "all methods": {"on_each_member's_sign": {"agree": 4, "disagree": 0}, "on_each_pair's_order": {"agree": 6, "disagree": 0}}, "PBE0-D3(BJ) against ωB97M-V": {"on_each_member's_sign": {"agree": 4, "disagree": 0}, "on_each_pair's_order": {"agree": 6, "disagree": 0}, "mean_difference": -9.63, "mean_absolute_difference_as_percent_of_the_mean_size": 2.2, "mean_absolute_difference_in_changes_between_members_as_percent_of_their_mean_size": 15.2}, "r²SCAN-D4 against ωB97M-V": {"on_each_member's_sign": {"agree": 4, "disagree": 0}, "on_each_pair's_order": {"agree": 6, "disagree": 0}, "mean_difference": 22.6, "mean_absolute_difference_as_percent_of_the_mean_size": 5.2, "mean_absolute_difference_in_changes_between_members_as_percent_of_their_mean_size": 49.3}, "ωB97M(2) against ωB97M-V": {"on_each_member's_sign": {"agree": 4, "disagree": 0}, "on_each_pair's_order": {"agree": 6, "disagree": 0}, "mean_difference": 12.1, "mean_absolute_difference_as_percent_of_the_mean_size": 2.7, "mean_absolute_difference_in_changes_between_members_as_percent_of_their_mean_size": 13.6}, "CCSD(T) against ωB97M-V": {"on_each_member's_sign": {"agree": 4, "disagree": 0}, "on_each_pair's_order": {"agree": 6, "disagree": 0}, "mean_difference": 4.85, "mean_absolute_difference_as_percent_of_the_mean_size": 1.3, "mean_absolute_difference_in_changes_between_members_as_percent_of_their_mean_size": 10.3}}}, {"quantity": "the length of the bond that breaks, in Å", "methods_and_checks": ["Relaxed in PBE0-D3(BJ), in the DFT code. On 33 measured gas-phase bond lengths, PBE0-D3(BJ) is off by a mean of 0.009 Å (0.5%), and passes the marks that were set beforehand."], "members": [{"member": "CrF4", "PBE0-D3(BJ)": 1.699}, {"member": "CrF3", "PBE0-D3(BJ)": 1.722}, {"member": "CrF2", "PBE0-D3(BJ)": 1.765}, {"member": "CrF", "PBE0-D3(BJ)": 1.78}]}]}